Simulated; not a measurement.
{"formula": "CaMg2N2", "space_group": "P-3m1", "property": "point defect", "of": {"defect": "C on N's site"}, "method": {"name": "r²SCAN supercell at one k-point, searched from several starting structures in PBEsol, corrected for its size, and set against HSE06's band edges", "program": "VASP 6.6.1, with our DFT code for the band edges and the permittivity, and pydefect 0.10.1 for the correction", "known_error": "Twenty-four acceptors' levels were 0.26 eV from measured ones on average, and mostly too deep; formation energies were 0.5 eV off for Schottky and Frenkel pairs, nearly all in halides, and a like calculation of neutral oxygen vacancies was 0.8 eV off."}, "notes": ["Charges from +3 to −1 were calculated, in a supercell of 90 atoms whose images lie 10.6 Å apart. There, at one mean-value k-point, away from Γ, VASP relaxed 19 defect structures with PBEsol, and then, with r²SCAN, the best at each charge that the defect held. A relaxation stops, often at its first step in the second functional, once it is predicted to gain under 4 meV more in the first or 8 meV in the second, and that gain is counted. One that runs out of steps may have up to 50 meV left. The size correction (after Kumagai and Oba) uses a static permittivity of 13 to 21 by axis.", "Aligned by the mean electrostatic potential, HSE06's valence-band top lies 0.53 eV below r²SCAN's, and its conduction-band bottom 0.04 eV below r²SCAN's, whose gap is 2.77 eV with the supercell's settings. Unless it is said below, a deep level stays put while those edges move, so its depth changes by that edge's shift.", "N₂ is taken as no richer than at 1000 K and 1 bar, and all else is at 0 K.", "The remaining notes are on the crystal's structure and ground state.", "The gap in r²SCAN is typically 20 to 30% too narrow, by our tests."], "caution": "Some of these results are doubtful; see the notes after them.", "structure": {"cell": {"a": 3.53, "c": 6.056}, "sites": [["Ca", "1a", 0, 0, 0], ["Mg", "2d", "1/3", "2/3", 0.3598], ["N", "2d", "1/3", "2/3", 0.7331]], "relaxed_in": "r²SCAN", "starting_structure": "a calculated one from the Materials Project"}, "values": {"host_band_gap_eV": 3.25, "stable_charges": [2, 1, 0, -1], "transition_levels": [{"charges": "+2/+1", "above_valence_band_eV": 0.17, "below_conduction_band_eV": 3.08}, {"charges": "+1/0", "above_valence_band_eV": 0.69, "below_conduction_band_eV": 2.56}, {"charges": "0/-1", "above_valence_band_eV": 1.45, "below_conduction_band_eV": 1.8}], "formation_energy_with_fermi_level_at_valence_band_top_eV": {"+3": 1.64, "+2": 1.17, "+1": 1.35, "0": 2.04, "-1": 3.49}, "formation_energy_with_fermi_level_in_mid_gap_eV": 1.86, "growth_for_these_energies": {"favours_the_defect": "most", "chemical_potentials_from_elements_at_0_K_eV": {"C": -0.25, "N": -2.25}, "in_equilibrium_with": ["solid Mg₃N₂ from the Materials Project", "solid Ca₂C₃ from our own calculations", "solid CaMg₂ from the Materials Project"]}, "unpaired_electrons": {"+2": 3, "+1": 2, "0": 1, "-1": 0}, "capture_of_a_carrier": {"charge_before": 0, "captures": "electron", "zero_phonon_line_eV": 1.8, "relaxation_energy_eV": 0.63, "mean_phonon_energy_meV": 58, "huang_rhys_factor": 10.8, "classical_barrier_to_nonradiative_capture_eV": 0.55, "emission_peak_if_radiative_eV": 1.18, "emission_width_at_300_K_eV": 0.5}}, "ground_state": {"method": "r²SCAN", "program": "our DFT code", "energy_above_hull_meV_per_atom": 0, "magnetic_order": "none"}, "notes_on_the_results": {"notes": ["At a charge of −1, it has 4 Mg at 2.15 to 2.30 Å and 3 Ca at 2.53 Å, where N had 4 Mg at 2.11 to 2.26 Å and 3 Ca at 2.60 Å. At a charge of 0, with one unpaired electron and 59% of the atoms' spin on one C, it has 4 Mg at 2.19 to 2.33 Å and 3 Ca at 2.58 to 2.63 Å, where N had 4 Mg at 2.11 to 2.26 Å and 3 Ca at 2.60 Å. At a charge of +1, with two unpaired electrons and 54% of the atoms' spin on one C, it has 4 Mg at 2.22 to 2.35 Å and 3 Ca at 2.64 to 2.70 Å, where N had 4 Mg at 2.11 to 2.26 Å and 3 Ca at 2.60 Å. At a charge of +2, with three unpaired electrons and 45% of the atoms' spin on one C, it has 4 Mg at 2.27 to 2.37 Å and 3 Ca at 2.72 Å, where N had 4 Mg at 2.11 to 2.26 Å and 3 Ca at 2.60 Å.", "At a charge of +3 it or the atoms near it can rearrange, but the best such structure that was found misses being stable by 0.46 eV where it comes nearest: it has 1 N at 1.33 Å and 2 Mg at 2.06 to 2.11 Å, where N had 4 Mg at 2.11 to 2.26 Å and 3 Ca at 2.60 Å (of which 3 Ca are now 3.10 to 3.70 Å away and 2 Mg are now 2.49 Å away), and lies 1.0 Å off the site, and one N atom has moved 1.2 Å towards the defect's site.", "At a charge of 0 the defect can capture an electron from the conduction-band bottom, which frees 1.80 eV. The atoms then move, by 1.2 amu^½ Å in mass-weighted distance, and give 0.63 eV to phonons, so the emission peaks at 1.18 eV. Of that relaxation, 0.23 eV is the correction for the cell's size, mostly for the ions' polarisation beyond it. The motion and its forces are only those within the cell. By the forces that set off that motion, the phonons' mean energy is 58 meV, and so the Huang–Rhys factor is 11. That makes the band 0.45 eV wide at half its height in the cold, and 0.50 eV at 300 K. The two states' parabolas cross 0.55 eV up, which is the classical barrier to capture without light. Any error in HSE06's gap passes into these energies. Stiff modes rule the phonons' mean energy, so the Huang–Rhys factor is a lower bound. In our tests in GaN, this method's emission peaks were 0.15 to 0.9 eV too low.", "That near the valence-band top, and at so high a charge, (+2/+1) may not lie in the gap at all, given the error of the correction for the cell's size.", "The level (+2/+1) lies inside r²SCAN's own valence band, and would leave the gap if it moved with that edge to HSE06's. Each charge's spin was chosen at a k-point that splits degenerate levels, and in PBEsol unless another came close there, so a higher one may be the true one. Only the nearest neighbours are listed, so longer bonds may be left out. HSE06 often makes so wide a gap too narrow, by a few tenths of an eV or, in the widest, by over 2 eV, so levels may lie further from one edge or both than is given, and one just inside the true gap may be missed. The edges' error also passes into the formation energies of charged states, and of those with a shallow or localised carrier."]}, "run_times": {"this_property": ["Our DFT code, r²SCAN single point (5 atoms, 196 k-points): 4 s on 4 vCPUs (AMD EPYC).", "Our DFT code, HSE06 single point with band energies (5 atoms, 196 k-points, bands at 2 k-points): 14 s on 16 vCPUs (AMD EPYC).", "Our DFT code, r²SCAN single point with band energies (5 atoms, 320 k-points, bands at 4 k-points): 5 s on 4 vCPUs (AMD EPYC).", "Our DFT code, r²SCAN DFPT Γ-point phonons, permittivity and Born charges with their ground state (5 atoms, 288 k-points, further k-points of its own for the field's response): 13 s on 16 vCPUs (AMD EPYC).", "pydefect, finite-size charge corrections, 23 runs: 2 to 5 s each on 4 vCPUs (AMD EPYC), summing to 62 s.", "Its runs, timed or not, include those on the perfect crystal, and any on an element, but not those behind its hull of competing phases."]}}